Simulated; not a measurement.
{"title": "The residual resistivity of TiSi2 (C54) with Zn on sites of Si, 6.2 for each 100 of all its sites, which is 9% of its Si sites", "composition, at.%": {"Ti": 33.3, "Si": 60.5, "Zn": 6.2}, "the perfect crystal": "TiSi2 (C54), Fddd (70)", "series": ["The residual resistivity of TiSi2 (C54) with Zn on sites of Si", "The residual resistivity of TiSi2 (C54) with defects, about 6 for each 100 of all the crystal's sites", "The residual resistivity of silicides with Zn on sites of Si, about 6 for each 100 of all the crystal's sites"], "method": "The Kubo–Greenwood formula, summed by our own script on the levels and velocities of plane-wave PAW DFT in VASP 6.6.1, in r²SCAN, PBEsol and LDA, all on structures that PBEsol relaxed at 400 eV on 2×2×2 k-points. Each method has one self-consistent run on each cell, on 8 other inequivalent k-points, at 400 eV, with a Gaussian smearing of 0.1 eV and the PBE PAW datasets Si, Ti_pv and Zn. The runs have no spin, and no moments were tried. A periodic cell conducts perfectly by itself, so each one's conductivity, as a mean over directions, was summed with an added scattering rate η of 0.1 to 0.5 eV (a Lorentzian's half width), and fitted to 1/(ρ + aη) + cη. The result is the cells' mean ρ, and the extrapolation is our own. The atoms are at rest, so it leaves out phonons, as well as grain boundaries, surfaces, spin–orbit coupling and localisation beyond the cell.", "structures found by": "Three supercells of different shapes each had 70 Ti and 140 Si sites. In each, 13 random Si atoms were replaced by Zn. Each cell was shaken and relaxed on the learned potential PET-MAD, and PBEsol then relaxed its atoms and its cell. The disorder is frozen in, and wasn't annealed. We didn't calculate whether the crystal would hold so much, or would hold it in this form, so a real film may instead have other defects, clusters or a second phase.", "our tests": "We compared about 680 of our results with about 3 defects for each 100 sites, in PBEsol, with the dilute limit by another method and program, which they needn't match exactly. In hosts with ample carriers, about 530 defects with no spin gave a median of 0.99 times that limit, with four fifths between 0.78 and 1.22 times, and all between 0.3 and 2.5. Another 70 weak scatterers, whose limit is under 5 µΩ·cm, gave 0.8 to 2.3 times, and 34 that were run with spin 0.2 to 1.9. In semimetals and other hosts with few carriers, 46 gave 0.1 to 3.3 times. That leaves out the cases that we call unresolved and ten whose guests lay in another place, and no larger amount was compared. The functionals share these errors, so their spread is no bound on them.", "lab check": "This method narrowly passed its lab check on crystals. r²SCAN (or PBEsol, for three with moments) was off by a factor of 1.32 on average, where our limit for passing is 1.35, against the measured residual resistivities of 21 crystals with 2 to 26% of vacancies or solutes. It gave 0.6 to 1.3 times the measured value, but 3.5 times for one nitride whose perfect crystal is unstable. It put in the right order all ten pairs that differ only in amount, and whose measured values differ by over 20%. None had interstitials or exchanged atoms, and none was of NiAl, TiN, Ru, Mo, Rh or Ir.", "results": {"r²SCAN": {"the residual resistivity, in µΩ·cm": 37.7, "the same from each cell alone, µΩ·cm": [35.8, 38.8, 38.5], "the same from η of 0.2 to 0.6 eV, µΩ·cm": 40.0, "the same for the perfect crystal, which should give zero, µΩ·cm": 1.1, "states at the Fermi level, per eV and atom": 0.45, "the perfect crystal's states there": 0.36}, "PBEsol": {"the residual resistivity, in µΩ·cm": 37.0, "the same from each cell alone, µΩ·cm": [35.4, 37.6, 37.8], "the same from η of 0.2 to 0.6 eV, µΩ·cm": 39.6, "the same for the perfect crystal, which should give zero, µΩ·cm": 1.4, "states at the Fermi level, per eV and atom": 0.5, "the perfect crystal's states there": 0.39}, "LDA": {"the residual resistivity, in µΩ·cm": 37.3, "the same from each cell alone, µΩ·cm": [35.7, 38.1, 38.2], "the same from η of 0.2 to 0.6 eV, µΩ·cm": 40.0, "the same for the perfect crystal, which should give zero, µΩ·cm": 1.4, "states at the Fermi level, per eV and atom": 0.5, "the perfect crystal's states there": 0.4}}, "the methods' range, as % of their mean": 2, "the resistivity over the number of defects for each 100 of all the sites, µΩ·cm": {"r²SCAN": 6.1, "PBEsol": 6.0, "LDA": 6.0}, "each element's rough share of the states at the Fermi level within the atoms' spheres, in r²SCAN, %": {"Ti": 81, "Si": 15, "Zn": 4}, "the relaxed cells, in PBEsol": {"density, g/cm³": 4.38, "the perfect crystal's density, g/cm³": 4.18, "swelling over the perfect crystal with as many sites, % by volume (unsure by 0.5 points or more)": 1.6, "the largest principal strain of any cell against the perfect crystal, at equal volumes, % (unsure by up to 2 points)": 0.2, "rms move of the atoms from their sites, Å": 0.05, "shortest and typical distance from an atom of the first element to the nearest of the second, Å": {"Zn–Zn": [2.6, 3.12], "Zn–Ti": [2.57, 2.61], "Zn–Si": [2.51, 2.54], "Ti–Ti": [3.02, 3.14], "Ti–Si": [2.49, 2.53], "Si–Si": [2.48, 2.52]}}, "the first cell": {"vectors, Å": [[-4.778, -12.296, 4.271], [4.788, 4.108, 12.854], [-11.963, 8.209, 4.284]], "atoms, Å": [["Si", -15.56, -3.37, 10.72], ["Si", -14.34, -2.7, 12.84], ["Si", -2.39, -5.43, 8.56], ["Si", -3.58, -3.35, 6.41], ["Si", -2.4, -2.72, 8.54], ["Si", -2.31, 2.73, 8.57], ["Si", -1.24, 0.68, 6.42], ["Si", -1.16, 3.38, 6.43], ["Si", -4.76, -5.41, 12.83], ["Si", -3.52, -7.51, 10.71], ["Si", -3.58, -4.79, 10.69], ["Si", -2.36, -6.87, 12.84], ["Si", -2.39, -1.33, 12.85], ["Si", -1.19, -3.36, 10.69], ["Si", -1.16, -0.66, 10.71], ["Si", 0.0, -2.74, 12.84], ["Si", 0.02, 2.77, 12.86], ["Si", 1.21, 0.72, 10.73], ["Si", 1.2, 3.38, 10.7], ["Si", 2.4, 1.35, 12.85], ["Si", -2.39, -5.42, 17.12], ["Si", -1.2, -7.48, 15.02], ["Si", -1.22, -4.79, 14.96], ["Si", -4.78, -10.91, 4.3], ["Si", -4.77, -5.43, 4.27], ["Si", 1.2, -3.38, 14.96], ["Si", 1.21, -0.69, 15.0], ["Si", -2.42, -6.87, 4.29], ["Si", -2.39, -1.35, 4.27], ["Si", -1.2, -3.39, 2.15], ["Si", -1.2, -0.71, 2.15], ["Si", -11.96, 5.46, 8.57], ["Si", -4.78, -9.55, 8.55], ["Si", -5.93, 0.7, 6.39], ["Si", -4.78, 1.35, 8.53], ["Si", -9.62, -5.45, 12.81], ["Si", -3.63, 4.8, 6.43], ["Si", -8.39, -4.81, 10.7], ["Si", -2.38, 5.44, 8.55], ["Si", -5.96, -3.37, 10.69], ["Si", -6.01, -0.67, 10.65], ["Si", -4.82, -2.7, 12.81], ["Si", -4.78, 2.78, 12.85], ["Si", -3.58, 0.72, 10.69], ["Si", -3.55, 3.4, 10.73], ["Si", -2.37, 1.35, 12.84], ["Si", -2.39, 6.89, 12.84], ["Si", -1.17, 4.82, 10.71], ["Si", -5.97, -4.79, 14.97], ["Si", 0.01, 5.44, 12.84], ["Si", -3.6, -3.34, 14.98], ["Si", -3.6, -0.66, 14.99], ["Si", -2.43, -2.71, 17.13], ["Si", -7.23, -1.36, 4.25], ["Si", -1.18, 0.72, 14.98], ["Si", -1.2, 3.41, 14.98], ["Si", -4.76, -2.71, 4.28], ["Si", -4.8, 2.76, 4.27], ["Si", -3.59, 0.7, 2.12], ["Si", -8.37, -8.91, 6.42], ["Si", -2.41, 1.32, 4.3], ["Si", -7.14, -5.46, 8.58], ["Si", -5.93, -7.52, 6.4], ["Si", -5.97, -4.82, 6.42], ["Si", -4.75, -6.89, 8.55], ["Si", -4.78, -1.33, 8.56], ["Si", -8.32, 4.77, 6.42], ["Si", -13.11, -4.79, 10.7], ["Si", -11.95, -1.33, 12.84], ["Si", -9.52, -2.69, 12.86], ["Si", -9.56, 2.74, 12.84], ["Si", -8.35, 3.41, 10.71], ["Si", -7.17, 1.36, 12.88], ["Si", -7.15, 6.87, 12.89], ["Si", -5.98, 4.81, 10.75], ["Si", -4.8, 5.51, 12.83], ["Si", -9.57, -1.31, 17.16], ["Si", -8.39, -3.41, 14.96], ["Si", -8.36, -0.7, 15.04], ["Si", -7.12, -2.7, 17.13], ["Si", -7.13, 2.75, 17.12], ["Si", -5.98, 0.66, 14.97], ["Si", -5.95, 3.37, 15.0], ["Si", -9.57, 2.8, 4.29], ["Si", -3.58, 4.83, 14.98], ["Si", -3.58, 7.5, 14.99], ["Si", -7.16, 1.38, 4.29], ["Si", -11.94, -5.4, 8.53], ["Si", -10.73, -7.46, 6.38], ["Si", -10.74, -4.76, 6.4], ["Si", -9.56, -6.88, 8.56], ["Si", -9.58, -1.39, 8.55], ["Si", -8.39, -3.44, 6.38], ["Si", -8.41, -0.74, 6.37], ["Si", -7.16, -2.79, 8.5], ["Si", -7.21, 2.71, 8.61], ["Si", -13.16, 0.67, 10.68], ["Si", -1.21, -4.8, 6.42], ["Si", -11.99, 1.31, 12.86], ["Si", 0.01, -1.33, 8.57], ["Si", -10.76, 4.84, 10.72], ["Si", -10.77, 7.54, 10.72], ["Si", -9.57, 5.44, 12.89], ["Si", 2.35, 2.72, 8.59], ["Si", -8.34, 8.91, 10.73], ["Si", -7.18, 9.58, 12.85], ["Si", -0.01, -5.42, 12.85], ["Si", -10.85, 0.72, 15.06], ["Si", -10.77, 3.42, 14.98], ["Si", -9.58, 1.37, 17.15], ["Si", -9.56, 6.87, 17.14], ["Si", -8.36, 4.81, 15.0], ["Si", -8.35, 7.51, 15.01], ["Si", -7.18, 5.46, 17.14], ["Si", -7.18, 10.97, 17.16], ["Si", -5.98, 8.92, 15.02], ["Si", -10.75, -0.68, 19.31], ["Si", -9.56, 5.45, 4.31], ["Si", -14.38, -1.32, 8.53], ["Si", -8.38, 0.72, 19.3], ["Si", -13.18, -0.7, 6.39], ["Si", -11.96, -2.71, 8.55], ["Si", -11.98, 2.76, 8.56], ["Si", -10.78, 0.71, 6.41], ["Si", -10.77, 3.4, 6.43], ["Si", -9.6, 1.31, 8.58], ["Si", -9.51, 6.83, 8.57], ["Ti", -1.2, -6.07, 10.7], ["Ti", -2.4, -8.19, 8.55], ["Ti", -1.19, 2.07, 10.76], ["Ti", -2.39, 0.0, 8.61], ["Ti", -3.58, -6.14, 14.97], ["Ti", 0.01, 4.17, 8.57], ["Ti", -1.18, -2.03, 14.99], ["Ti", -2.39, -4.07, 12.83], ["Ti", -3.58, -2.05, 2.13], ["Ti", 0.02, 0.01, 12.86], ["Ti", -6.02, -10.28, 6.41], ["Ti", 2.39, 4.1, 12.86], ["Ti", -3.58, -6.1, 6.42], ["Ti", -4.82, -8.18, 4.2], ["Ti", -1.16, -2.06, 6.42], ["Ti", -2.39, -4.1, 4.28], ["Ti", 1.19, 2.04, 6.38], ["Ti", 0.0, 0.0, 4.28], ["Ti", -3.55, 6.14, 10.69], ["Ti", -4.71, 4.08, 8.64], ["Ti", -5.98, -2.05, 14.97], ["Ti", -7.16, -4.13, 12.83], ["Ti", -3.55, 2.07, 14.92], ["Ti", -4.75, 0.03, 12.81], ["Ti", -1.19, 6.16, 14.97], ["Ti", -2.38, 4.11, 12.85], ["Ti", -8.33, -6.17, 6.48], ["Ti", -4.77, -4.13, 17.11], ["Ti", -6.0, -2.05, 6.38], ["Ti", -7.1, -4.09, 4.27], ["Ti", -3.56, 2.11, 6.42], ["Ti", -4.81, 0.0, 4.21], ["Ti", -5.95, -6.16, 10.7], ["Ti", -7.17, -8.2, 8.56], ["Ti", -3.57, -2.03, 10.7], ["Ti", -4.77, -4.1, 8.55], ["Ti", -10.73, -2.01, 15.01], ["Ti", -11.98, -4.03, 12.84], ["Ti", -8.39, 2.06, 15.0], ["Ti", -9.61, 0.05, 13.0], ["Ti", -5.97, 6.16, 15.02], ["Ti", -7.18, 4.11, 12.88], ["Ti", -8.36, -2.04, 19.27], ["Ti", -4.75, 8.25, 12.9], ["Ti", -10.8, -2.04, 6.43], ["Ti", -7.23, 0.03, 17.16], ["Ti", -8.41, 2.01, 6.43], ["Ti", -4.79, 4.17, 17.12], ["Ti", -5.96, 6.19, 6.36], ["Ti", -7.19, 4.13, 4.22], ["Ti", -8.32, -2.12, 10.63], ["Ti", -9.52, -4.13, 8.52], ["Ti", -5.95, 2.06, 10.72], ["Ti", -7.17, -0.02, 8.47], ["Ti", 1.2, -2.04, 10.72], ["Ti", 0.0, -4.1, 8.56], ["Ti", -8.36, 10.27, 15.01], ["Ti", -9.54, 8.19, 12.86], ["Ti", -10.79, 2.07, 19.26], ["Ti", -11.95, 0.02, 17.23], ["Ti", -13.17, 2.05, 6.42], ["Ti", -9.57, 4.12, 17.12], ["Ti", -10.76, 6.16, 6.44], ["Ti", -7.17, 8.22, 17.15], ["Ti", -13.18, -2.04, 10.68], ["Ti", -14.37, -4.09, 8.59], ["Ti", -10.81, 2.11, 10.71], ["Ti", -12.0, 0.02, 8.5], ["Ti", -8.42, 6.16, 10.78], ["Ti", -9.61, 4.09, 8.58], ["Zn", -3.63, -8.89, 6.38], ["Zn", -3.58, -0.67, 6.41], ["Zn", 0.01, 1.36, 8.57], ["Zn", -6.02, 3.42, 6.47], ["Zn", -7.2, -1.29, 12.82], ["Zn", -4.76, -1.3, 17.14], ["Zn", -7.15, 5.45, 8.59], ["Zn", -10.75, -3.3, 10.68], ["Zn", -10.7, -0.66, 10.7], ["Zn", -8.38, 0.65, 10.75], ["Zn", -5.98, 7.48, 10.73], ["Zn", -4.77, 1.35, 17.1], ["Zn", -13.16, -0.67, 15.03]]}, "run_times": ["relaxations with the learned potential PET-MAD, and not DFT, 4 runs (210 atoms): 30 to 33 s each on 4 vCPUs (AMD EPYC, Intel Xeon).", "PBEsol relaxation, in VASP, 4 runs (210 atoms): 601 to 2,531 s each on 32 vCPUs (AMD EPYC, Intel Xeon).", "r²SCAN single point with optical matrix elements, in VASP, 6 runs (210 atoms): 2,737 to 4,313 s each on 32 vCPUs (AMD EPYC, Intel Xeon).", "PBEsol single point with optical matrix elements, in VASP, 6 runs (210 atoms): 1,251 to 2,883 s each on 32 vCPUs (AMD EPYC, Intel Xeon).", "LDA single point with optical matrix elements, in VASP, 6 runs (210 atoms): 875 to 2,804 s each on 32 vCPUs (AMD EPYC, Intel Xeon)."]}